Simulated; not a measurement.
{"formula": "In2Te5", "space_group": "C2/m", "property": "large polarons", "method": {"name": "r²SCAN+rVV10, by Fröhlich's model and Feynman's solution of it, from the band masses, the Born charges and the vibrations at Γ, with the response to a field in r²SCAN", "program": "our DFT code", "known_error": "In our tests on six simple semiconductors and halides, the electrons' coupling lay within 20% of the value that follows from measurements in five (listed by Devreese, arXiv:cond-mat/0004497) and was half of it in CuCl (whose measured phonon we took from memory), and holes, edges of d or f bands and compounds of Pb, Bi or Po weren't tested."}, "notes": ["Spin–orbit coupling is left out. Where an edge is made of the levels of In or Te, other than s levels, it can change that carrier's mass severalfold, and the other values change with the mass.", "Masses are in electron masses, at the polar phonons' energy from each band edge, and α is the Fröhlich coupling. The model leaves out short-range forces, which can trap a carrier whatever its α.", "Here k is in the reciprocal vectors of the cell that is given.", "The remaining notes are on the crystal's structure and ground state.", "Without spin–orbit coupling, a narrow gap in r²SCAN+rVV10 of a compound of Sb, Te, Hg or Tl can be too wide as well as too narrow."], "caution": "Some of these results are doubtful; see the notes after them.", "structure": {"cell": {"a": 13.619, "b": 4.325, "c": 9.984, "beta": 124.38}, "sites": [["In", "4i", 0.3837, 0, 0.6017], ["Te", "2a", 0, 0, 0], ["Te", "4i", 0.1795, 0, 0.6185], ["Te", "4i", 0.3996, 0, 0.1051]], "relaxed_in": "r²SCAN+rVV10", "starting_structure": "a calculated one from the Alexandria database"}, "values": {"electron_frohlich_coupling": 1.02, "electron_polaron_binding_meV": 13, "electron_polaron_mass_m_e": 0.37, "hole_frohlich_coupling": null, "hole_polaron_binding_meV": null, "hole_polaron_mass_m_e": null, "mean_longitudinal_polar_phonon_meV": 12}, "ground_state": {"method": "r²SCAN+rVV10", "program": "our DFT code", "energy_above_hull_meV_per_atom": 0, "magnetic_order": "none"}, "repeats": [{"of": "large polarons", "report": ["Where the record gives no value, any figure that this repeat has for it isn't a value either.", "Large polarons: not repeated. The second code's run in finite fields stopped before its end. By our estimate, VASP's Berry phases would need more time or memory for this cell and gap than we allow. VASP did calculate the vibrations. The lowest at Γ lies at 36 cm⁻¹."]}], "notes_on_the_results": {"notes": ["ε∞ is 12.14 and ε₀ is 54.8, and 1/ε∞ − 1/ε₀, as a mean over directions, is 0.0525. The longitudinal polar modes that screen most lie between 7 and 21 meV.", "Electrons, at the zone-boundary point k = (1, 0, −0.5): the conductivity mass is 0.30, and α uses ⟨√m⟩² = 0.33. Summed over the polar modes, α is 1.02, and with a mean phonon of 12 meV the length √(ħ/2mω) is 31.0 Å. The polaron is bound by 12.6 meV, and its mass is 0.37. With the band's anisotropy, the coupling is taken to add to the polaron's mass as α = 1.14 would in a round band. By direction and band, the masses run from about 0.18 to 0.65 or more, so one mass stands for them only roughly.", "Holes, at a point near k = (0.07, 0.2, 0.05): the conductivity mass is 0.30, and α uses ⟨√m⟩² = 0.40. Summed over the polar modes, α is 1.11, and with a mean phonon of 12 meV the length √(ħ/2mω) is 28.3 Å. The polaron is bound by 13.3 meV, and its mass is 0.41. With the band's anisotropy, the coupling is taken to add to the polaron's mass as α = 1.60 would in a round band. By direction and band, the masses run from about 0.14 to 2.9 or more, so one mass stands for them only roughly. None of these numbers for the holes counts as a value, since in r²SCAN+rVV10 another valley at a point near k = (0.24, 0, 0.39), or a flat stretch of the band, lies within 0.05 eV of their edge, and the model leaves that out.", "With so narrow a calculated gap, ε∞ and a light band's mass can be far off, and the polarons' values with them."]}, "run_times": {"this_property": ["Our DFT code, r²SCAN+rVV10 finite-difference Γ-point phonons with their ground state, 2 runs (7 atoms): 67 s (108 k-points) and 2.6 min (400 k-points) on 16 vCPUs (AMD EPYC).", "Our DFT code, r²SCAN DFPT permittivity and Born charges with their ground state (7 atoms, 108 k-points, 375-point k-mesh for the density and further k-points of its own for the field's response): 1.8 min on 16 vCPUs (AMD EPYC).", "Our DFT code, r²SCAN+rVV10 single point with band energies, 2 runs (7 atoms, 108 k-points): 9 s (bands at 105 k-points) and 17 s (bands at 392 k-points) on 16 vCPUs (AMD EPYC).", "Our DFT code, r²SCAN+rVV10 single point with band energies, 4 runs (7 atoms, 108 k-points): from 12 s (bands at 1 k-point) to 15 s (bands at 11 k-points) on 4 vCPUs (AMD EPYC), summing to 55 s.", "Together these used 99 vCPU-minutes."]}}